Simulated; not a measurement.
{"property": "capture of carriers at a defect's level", "host": "Hf₀.₅Zr₀.₅O₂ in hafnia's polar orthorhombic form, with Hf and Zr in alternate (001) planes", "formula": "HfZrO4", "space_group": "Pc", "defect": "La on a site of Hf next to a vacancy of O", "symbol": "La_Hf–v_O", "level": "(-2/-3)", "lies_on": "site 2 of O's 4 kinds (2 Hf and 1 Zr at a mean 2.11 Å in the crystal)", "series": ["Capture at the levels of La_Hf–v_O in Hf₀.₅Zr₀.₅O₂ in hafnia's polar orthorhombic form, with Hf and Zr in alternate (001) planes", "Capture at the (-2/-3) level of La_Hf in Hf₀.₅Zr₀.₅O₂ in hafnia's polar orthorhombic form, with Hf and Zr in alternate (001) planes, alone and with a neighbouring defect", "Capture at the (-2/-3) level of v_O in Hf₀.₅Zr₀.₅O₂ in hafnia's polar orthorhombic form, with Hf and Zr in alternate (001) planes, alone and with a neighbouring defect"], "method": "Every value is calculated by DFT, and not measured, in our plane-wave PAW DFT code. Each is under its method's name: the screened hybrid HSE06; DD-r²SCAN, which is r²SCAN with a share of 1/ε∞ = 0.205 of unscreened exact exchange; the middle-range hybrid HISS; or plain r²SCAN, whose gap is too narrow. The cell has 144 sites, on r²SCAN's lattice, with one mean-value k-point and smooth cutoffs centred on 510 eV (HSE06 and HISS) and 540 eV (DD-r²SCAN and r²SCAN). Each charge's start came from a search of many sites, shapes and spins in r²SCAN and HSE06, on an earlier build. HSE06 relaxed those starts. To find two states that a downhill path joins, one charge's structure is then given the other charge and relaxed. Each method relaxed both states at those spins, and followed each along the line through the minima, with closed shells kept unpolarised. Lower electronic states were searched for at both minima's structures, and not at the other points. The points take a looser SCF tolerance than the default, which moved a test's energy by under 0.2 meV. Where the carrier leaves its orbital on the defect, the difference of the two curves is extended as a straight line. Levels have Kumagai and Oba's correction (Phys. Rev. B 89, 195205), and count from that method's own band edges. The ions beyond the cell are added, as a second vibration that a point charge displaces, to the relaxation energies, Huang–Rhys factors, light, barriers and cross-sections. Cross-sections follow Alkauskas, Yan and Van de Walle (Phys. Rev. B 90, 075202), on each method's anharmonic curves. All take HSE06's electron–phonon coupling with the bands within 26 meV of the edge, uncorrected for the cell's charge, and a point charge's Sommerfeld factor at HSE06's harmonic mean mass. That analysis is by our own code. There is no spin–orbit coupling, dispersion term, vibrational entropy or narrowing of the gap by vibrations.", "lab_check": {"result": "This kind missed most of the marks that were set before it was compared with measurements. Only its levels passed. The figures are HSE06's, mostly for Si, Ge and GaN, and no gate oxide or silicon nitride was checked.", "levels": "Passed in HSE06 and DD-r²SCAN, and missed in the other two. 55 of 57 were found, and missed by 0.13 eV on average (10% of the gap), and by up to 0.67. DD-r²SCAN's missed by 0.13, HISS's by 0.18 and r²SCAN's by 0.28. Differences within a host missed by 0.14 eV, which is 90% of their mean size, though those over 0.2 eV had the right sign in 93% of pairs. The only three in oxides (Ga₂O₃ and ZnO) were all about 0.4 eV too shallow (34 to 71% of their depth). HSE06's gaps of GaN and AlN are 8% too narrow, and the other hybrids' 5 to 16% too wide. Oxides' gaps may be further off.", "relaxation_energies": "Missed. 20 were too large by 0.17 eV on average (53% of the measured mean), as an offset and not a factor, and the other hybrids' were larger still. In GaN about 0.07 eV of that comes from how the measured ones are defined. Changes within a host were good to 28%, and those over 0.1 eV had the right sign in 96% of pairs. Ten phonon energies were 37% too low, largely as they leave out the ions beyond the cell.", "light": "Missed. All 16 energies were too low, by 0.45 eV on average (17%; DD-r²SCAN's missed by 12% and HISS's by 11%) and by up to 1.3 in ZnO, though changes over 0.2 eV within a host all had the right sign. Ten widths in GaN were within 11% on average, but their order was unreliable.", "cross_sections": "Missed badly. 30 of 44 got a value. The 16 that release under three times their relaxation energy were off by a median factor of 10, and by up to 10⁵. The other 14 were off by a median factor of about 6,000, and by up to 10¹⁰ or more, nearly all too low, as were all 7 at attractive centres.", "barriers": "Missed. The cross-sections' own had a value for only 11, which missed by 0.02 eV on average, or as much as their size. Of the 16 classical barriers on the curves, 8 were under 0.1 eV, and the rest were 0.12 to 2.3 eV. So a high barrier or a small cross-section here doesn't show that the real capture is slow."}, "known_error": "A random sample, of 69 levels of 25 defects, was repeated in HSE06 in a cell about twice as large, at one k-point. In gaps over 2 eV the levels moved by 0.3% of the gap on average, the relaxation energies by 1.5% of their mean and the barriers by 5% of theirs. In narrower gaps those were 1.3%, 7% and 27%, the last mostly in a few cases. Cross-sections typically moved under twofold, but at worst by over 10⁵ (in Ge). By the later, fuller set of those repeats, about one in nine distances between the minima, and one in seven Huang–Rhys factors, moved by 10% or more. Searching 26 crossings in all coordinates changed their barriers by about 20% of their mean, and lowered 5 by over 0.1 eV. In a small cell, VASP's HSE06 repeated 172 sums of the two relaxation energies to 0.3% of their mean in the wider gaps, and to 0.5% in the narrower. In one more it ended in another electronic state, and was 55% higher. A barrier that rests on an extended curve is rough. Searching 61 defects again, with three times the random moves, found a lower state at 7 of their 183 stable charges (4%).", "definitions": "Q is the mass-weighted distance along the straight line from the higher charge's minimum (x = 0) to the lower's (x = 1). A charge's relaxation energy is its energy at the other's structure above its own minimum. Its phonon energy is from the cell's curvature along Q about that minimum, and its Huang–Rhys factor counts the phonons in its relaxation. A barrier on the curves is the least classical energy at which the two states meet, with the carrier at its band's edge. Tunnelling or a crossing off the line can make a real activation energy far lower, and a repulsive centre's field adds to it. Marcus's is (released − λ)²/4λ, for the mean relaxation energy λ, where the two are within twofold. A capture is inverted if it releases more than the final charge's relaxation energy. Light's energies are vertical ones, between the level and that band's edge. They're given where they lie in the gap and both charges keep the carrier on the defect, and don't show that it glows. A width is at half height, for a Gaussian. It takes one vibration along the line for all those in the cell, and so is narrower than they would give wherever soft and stiff ones both take part. A cross-section is for direct capture by many phonons alone, into one final structure, and is the coefficient over √(3kT/m), with the density-of-states mass. It leaves out capture through excited or hydrogen-like states, other vibrations, Auger capture and light, so a real one can be far larger. The carrier is taken to be in its band, though many oxides trap holes by themselves. A host's atom between the sites, with an empty site beside it, has sometimes just swung aside by about 1 Å, with its bonds whole. A small v is a vacancy.", "notes_with_values_in_HSE06_unless_they_name_another_method": ["In this host HSE06 traps a hole with no defect, about 0.35 eV from its band's edge. So a defect binds one only by as much as its level is deeper than that."], "band_gap_eV": {"HSE06": 5.62, "DD-r²SCAN": 6.33, "HISS": 6.49, "r²SCAN": 4.47}, "level_above_valence_band_eV": {"HSE06": 5.2, "DD-r²SCAN": 5.68, "HISS": 5.98, "r²SCAN": 4.4}, "distance_between_the_minima_u½Å": {"HSE06": 2.8, "DD-r²SCAN": 2.79, "HISS": 2.81, "r²SCAN": 2.69}, "longest_move_of_an_atom_Å": {"HSE06": 0.17, "DD-r²SCAN": 0.17, "HISS": 0.16, "r²SCAN": 0.18}, "part_of_each_relaxation_energy_from_ions_beyond_the_cell_eV": 0.29, "states": [{"charge": -2, "net_spin_μB": 1, "structure_in_HSE06": "One La lies 0.30 Å from a 7-fold site of Hf, with 7 O at 2.33 to 2.89 Å. A 3-fold site of O is empty, 1.77 Å from the La.", "relaxation_energy_eV": {"HSE06": 0.82, "DD-r²SCAN": 0.83, "HISS": 0.86, "r²SCAN": 0.75}, "phonon_energy_meV": {"HSE06": 24, "DD-r²SCAN": 24, "HISS": 24, "r²SCAN": 23}, "Huang_Rhys_factor": {"HSE06": 26.0, "DD-r²SCAN": 26.0, "HISS": 27.0, "r²SCAN": 24.0}}, {"charge": -3, "net_spin_μB": 0, "structure_in_HSE06": "One La lies 0.31 Å from a 7-fold site of Hf, with 7 O at 2.33 to 2.91 Å. A 3-fold site of O is empty, 1.76 Å from the La.", "relaxation_energy_eV": {"HSE06": 0.71, "DD-r²SCAN": 0.73, "HISS": 0.77, "r²SCAN": 0.6}, "phonon_energy_meV": {"HSE06": 24, "DD-r²SCAN": 25, "HISS": 25, "r²SCAN": 23}, "Huang_Rhys_factor": {"HSE06": 21.0, "DD-r²SCAN": 22.0, "HISS": 23.0, "r²SCAN": 18.0}}], "electron_capture": {"reaction": "La_Hf–v_O(-2) + e⁻ → La_Hf–v_O(-3)", "centre": "repulsive", "energy_released_eV": {"HSE06": 0.42, "DD-r²SCAN": 0.65, "HISS": 0.52, "r²SCAN": 0.06}, "barrier_on_the_curves_eV": {"HSE06": 0.04, "DD-r²SCAN": 0.0, "HISS": 0.03}, "Marcus's_barrier_eV": {"HSE06": 0.04, "DD-r²SCAN": 0.01, "HISS": 0.03, "r²SCAN": 0.14}, "absorbed_light_that_frees_the_carrier_eV": {"HSE06": 1.24, "DD-r²SCAN": 1.49, "HISS": 1.38, "r²SCAN": 0.81}, "direct_multiphonon_cross_section_at_300_K_cm²": {"HSE06": 2.5e-19, "DD-r²SCAN": 8.8e-19, "HISS": 3.6e-19, "r²SCAN": 3.1e-21}, "its_range_among_the_hybrids_in_decades": 0.5, "in_HSE06": {"coupling_eV_per_u½Å": 0.0092, "coupling_taken_at": "La_Hf–v_O(-3)", "Sommerfeld_factor_at_300_K": 0.0004, "coefficient_at_300_K_cm³_per_s": 2.2e-12, "cross_section_cm²": {"150 K": 2.1e-20, "450 K": 7.8e-19}, "its_activation_energy_near_300_K_eV": 0.08}}, "hole_capture": {"reaction": "La_Hf–v_O(-3) + h⁺ → La_Hf–v_O(-2)", "centre": "attractive", "energy_released_eV": {"HSE06": 5.2, "DD-r²SCAN": 5.68, "HISS": 5.98, "r²SCAN": 4.4}, "barrier_rests_on_an_extended_curve_in": "r²SCAN", "barrier_on_the_curves_eV": {"HSE06": "over 2.5", "DD-r²SCAN": "over 2.5", "HISS": "over 2.5", "r²SCAN": "over 2.5"}, "Marcus's_barrier_eV": {"HSE06": "over 2.5", "DD-r²SCAN": "over 2.5", "HISS": "over 2.5", "r²SCAN": "over 2.5"}, "emitted_light_eV": {"HSE06": 4.38, "DD-r²SCAN": 4.85, "HISS": 5.12, "r²SCAN": 3.66}, "its_width_at_0_K_eV": {"HSE06": 0.45, "DD-r²SCAN": 0.46, "HISS": 0.46, "r²SCAN": 0.44}, "doubts_on_the_cross_section": "In HSE06 the capture releases over three times its relaxation energy, where one vibration gives far too little, and other routes usually take over. An attractive centre often captures much faster through its hydrogen-like states.", "direct_multiphonon_cross_section_at_300_K_cm²": {"HSE06": "under 1e-24", "DD-r²SCAN": "under 1e-24", "HISS": "under 1e-24", "r²SCAN": "under 1e-24"}, "in_HSE06": {"coupling_eV_per_u½Å": 0.013, "coupling_taken_at": "La_Hf–v_O(-2)", "Sommerfeld_factor_at_300_K": 27.0}}, "agreement_between_methods": {"the_level_lies": {"in the gap's upper half": "HSE06, DD-r²SCAN, HISS and r²SCAN"}, "the_lower_barrier_on_the_curves_is": {"the electron's": "HSE06, DD-r²SCAN, HISS and r²SCAN"}, "the_electron's_capture_is": {"not inverted": "HSE06, DD-r²SCAN, HISS and r²SCAN"}, "the_hole's_capture_is": {"inverted": "HSE06, DD-r²SCAN, HISS and r²SCAN"}, "range_of_λ_among_the_hybrids_as_percent_of_its_mean": 7}, "atoms_in_HSE06": {"orbital_that_takes_the_carrier": "By Löwdin's projections at x = 0.5 and one k-point, which can make like atoms differ, it has 17% on Zr3 (mostly d), 17% on Hf1 (mostly d), 14% on La1 (mostly d), 11% on Zr1 (mostly d), 8% on Zr2 (mostly d) and 5% on Hf2 (mostly d), and 5% on the half of the atoms that is furthest from the defect.", "bonds_and_near_distances_that_change_most_Å_from_-2_to_-3": ["O14–Zr1 2.382 → 2.621", "Zr1–Hf1 3.359 → 3.186", "Zr1–La1 3.562 → 3.427", "Zr2–O15 2.211 → 2.319", "Zr2–O13 2.334 → 2.438", "Hf1–La1 3.483 → 3.420", "O12–Hf1 2.269 → 2.333", "Hf2–O6 2.249 → 2.191", "O10–Zr4 2.212 → 2.164"], "shortest_distances_between_a_vacancy's_neighbours_Å": ["Zr–Hf 3.36 → 3.19 (3.43 in the perfect crystal)", "Hf–La 3.48 → 3.42 (3.77 in the perfect crystal)", "Zr–La 3.56 → 3.43 (3.72 in the perfect crystal)"], "columns": "atom | place at x = 0, in Å from the defect's middle | move to x = 1, in Å | moments at x = 0 and 1, in μB | Bader charges likewise", "nearest_atoms": ["La1 | 0.35 -0.73 0.36 | -0.01 0.01 -0.01 | 0.14 0.00 | 1.94 1.92", "Hf1 | -2.06 1.78 0.34 | 0.06 -0.02 0.01 | 0.12 0.00 | 2.31 2.06", "Zr1 | 0.12 1.72 -2.21 | -0.09 -0.07 0.12 | 0.02 0.00 | 2.03 1.83", "O1 | -0.97 -2.08 1.71 | 0.00 0.01 0.00 | 0.00 0.00 | -1.37 -1.37", "O2 | 2.37 0.15 -0.48 | 0.01 -0.01 0.01 | 0.00 0.00 | -1.37 -1.37", "O3 | 1.12 0.05 2.46 | 0.00 0.02 -0.02 | 0.01 0.00 | -1.36 -1.35", "O4 | -1.17 -2.11 -0.96 | -0.01 -0.01 0.00 | 0.01 0.00 | -1.38 -1.38", "O5 | 1.67 -2.40 -0.98 | 0.00 0.00 -0.01 | 0.00 0.00 | -1.39 -1.39", "O6 | -1.06 3.11 -0.95 | -0.01 0.06 0.01 | 0.00 0.00 | -1.42 -1.43", "O7 | 1.82 -2.37 1.68 | -0.01 0.01 -0.01 | 0.00 0.00 | -1.37 -1.37", "O8 | -1.53 0.65 2.06 | -0.01 0.01 0.03 | 0.03 0.00 | -1.42 -1.41", "O9 | -2.97 0.06 -0.33 | -0.04 -0.01 0.07 | 0.01 0.00 | -1.41 -1.41", "O10 | 1.57 2.73 -0.95 | 0.05 0.00 -0.04 | 0.01 0.00 | -1.41 -1.43", "O11 | -1.59 0.76 -3.03 | 0.04 -0.08 -0.14 | 0.02 0.00 | -1.39 -1.39", "Zr2 | -2.39 -0.89 -2.12 | 0.02 0.08 0.08 | 0.10 0.00 | 2.63 2.52", "Zr3 | 0.17 1.77 2.85 | -0.01 0.01 -0.03 | 0.26 0.00 | 2.51 2.52", "Hf2 | 0.54 4.04 0.34 | -0.01 -0.06 -0.01 | 0.04 0.00 | 2.76 2.71", "O12 | -3.69 2.75 -0.92 | 0.00 0.00 -0.01 | 0.00 0.00 | -1.39 -1.39", "O13 | -0.81 -1.96 -3.46 | 0.03 -0.03 0.00 | 0.00 0.00 | -1.39 -1.39", "O14 | 1.82 2.76 -3.52 | 0.05 0.05 -0.05 | 0.00 0.00 | -1.39 -1.38", "Zr4 | 2.83 4.06 -2.19 | 0.01 -0.01 -0.01 | 0.00 0.00 | 2.73 2.72", "O15 | -3.45 -2.31 -3.45 | 0.00 0.01 0.00 | 0.00 0.00 | -1.40 -1.40"]}, "curves_in_HSE06": {"columns": "x | Q in u½Å | the cell's energy in eV above its own minimum, of La_Hf–v_O(-2) | of La_Hf–v_O(-3). Brackets mark a point that the curve leaves out, as one charge's electrons are changing their state there or before it, and a dash one that wasn't obtained.", "points": ["-1.99 | -5.56 | 2.520 | –", "-1.52 | -4.26 | 1.434 | –", "-1.05 | -2.93 | 0.629 | (1.429)", "-0.52 | -1.46 | 0.146 | (0.865)", "0.00 | 0.00 | 0.000 | 0.428", "0.25 | 0.70 | 0.032 | 0.258", "0.50 | 1.40 | 0.129 | 0.122", "0.75 | 2.10 | 0.294 | 0.033", "1.00 | 2.80 | 0.530 | 0.000", "1.53 | 4.27 | 1.295 | 0.170", "1.97 | 5.51 | 2.260 | 0.625", "2.42 | 6.76 | 3.556 | 1.416", "2.87 | 8.04 | 5.252 | 2.612"]}, "host_crystal": {"primitive_cell_Å": ["0.0000 5.0511 0.0000", "-0.0077 0.0000 5.0781", "5.2654 0.0000 -0.0080"], "supercell_matrix": [[-2, 1, -1], [1, -2, -1], [-1, -2, 1]], "nearest_image_Å": 12.5, "means_over_directions_in_r²SCAN": {"optical_permittivity": 4.88, "static_permittivity": 23.6, "mean_longitudinal_optical_phonon_meV": 83}, "masses_of_one_band_and_valley_in_HSE06": {"electron": {"density_of_states": 1.8, "harmonic_mean": 1.8}, "hole": {"density_of_states": 2.5, "harmonic_mean": 1.7}}}, "run_times": ["HSE06 relaxation and search for lower electronic states in our DFT code, 3 runs (143 atoms): 31 to 53 s each on one H100.", "HSE06 in our DFT code: both charges' relaxations, the points of both curves, and the searches for lower electronic states (143 atoms): 256 s on one H100.", "HSE06 relaxation of the perfect supercell, and band edges in the primitive cell, in our DFT code (144 atoms): 24 s on one H200.", "HSE06 electron–phonon couplings with the band edges in our DFT code (143 atoms): 151 s on one H100.", "DD-r²SCAN in our DFT code: both charges' relaxations, the points of both curves, and the searches for lower electronic states (143 atoms): 333 s on one H100.", "DD-r²SCAN relaxation of the perfect supercell, and band edges in the primitive cell, in our DFT code (144 atoms): 24 s on one H200.", "HISS in our DFT code: both charges' relaxations, the points of both curves, and the searches for lower electronic states (143 atoms): 345 s on one H100.", "HISS relaxation of the perfect supercell, and band edges in the primitive cell, in our DFT code (144 atoms): 34 s on one H200.", "r²SCAN in our DFT code: both charges' relaxations, the points of both curves, and the searches for lower electronic states (143 atoms): 1,407 s on 32 vCPUs (Intel Xeon 6975P-C).", "r²SCAN relaxation of the perfect supercell, and band edges in the primitive cell, in our DFT code (144 atoms): 17 s on 32 vCPUs (AMD EPYC)."]}